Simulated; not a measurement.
{"formula": "Rb2ZrTe3O12", "space_group": "R-3m", "property": "effective masses", "method": {"name": "r²SCAN without spin–orbit coupling or phonons, as the bare bands' conductivity masses, averaged over each edge's carriers at 300 K", "program": "The DFT code and BoltzTraP2 26.3.1", "known_error": "In our tests against HSE06 with spin–orbit coupling, r²SCAN's mean masses were 8% off for the electrons of 12 semiconductors and 13% off for the holes of nine, which were mostly too light."}, "notes": ["A carrier's mass is the harmonic mean over directions.", "The distance to the next band is the least at one k-point, among the states within 0.1 eV of the edge.", "Coordinates of k are in the reciprocal axes of the conventional cell.", "The remaining notes are on the crystal's structure and ground state.", "The gap in r²SCAN is typically 20 to 30% too narrow, by our tests."], "structure": {"cell": {"a": 7.23, "c": 18.184}, "sites": [["Rb", "6c", 0, 0, 0.3748], ["Zr", "3a", 0, 0, 0], ["Te", "9d", 0.5, 0, 0.5], ["O", "18h", 0.1315, 0.8685, 0.1877], ["O", "18h", 0.1347, 0.8653, 0.9339]], "relaxed_in": "r²SCAN", "starting_structure": "a calculated one from the Alexandria database"}, "values": {"electron_mass_mₑ": 0.5, "electron_masses_by_direction_mₑ": {"in the ab plane": 0.52, "along c": 0.46}, "electron_density_of_states_mass_mₑ": 0.48, "effective_density_of_conduction_states_at_300_K_per_cm3": 8.5e+18, "conduction_bottom_at": "Γ", "distance_to_the_next_conduction_band_eV": 2.85, "hole_mass_mₑ": 2.9, "hole_masses_by_direction_mₑ": {"in the ab plane": 6.1, "along c": 1.4}, "hole_density_of_states_mass_mₑ": 8.2, "effective_density_of_valence_states_at_300_K_per_cm3": 5.9e+20, "valence_top_at": "near k = (0.2, 0, 1.4)", "distance_to_the_next_valence_band_eV": 0.0}, "ground_state": {"method": "r²SCAN", "program": "dft", "energy_above_hull_meV_per_atom": 0, "magnetic_order": "none"}, "run_times": {"this_property": ["r²SCAN single point with band energies, 3 runs (18 atoms, 50 k-points): from 10 s (bands at 1 k-point) to 25 s (bands at 32 k-points) on 4 vCPUs (Intel Xeon), summing to 52 s.", "r²SCAN single point with band energies, 4 runs (18 atoms, 50 k-points): from 9 s (bands at 196 k-points) to 19 s (bands at 320 k-points) on 16 vCPUs, summing to 58 s.", "BoltzTraP2, band interpolation and Boltzmann transport (18 atoms, 5 bands, 452 irreducible k-points): 14 s on 4 vCPUs (AMD EPYC).", "Together these used 20 vCPU-minutes."]}}